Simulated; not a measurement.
{"formula": "Y2Mo4O15", "space_group": "P2_1/c", "property": "an insulator's optical gap, which is its quasiparticle gap less the exciton's binding", "method": {"name": "G₀W₀ with the Bethe–Salpeter equation, starting from the crystal as relaxed in r²SCAN", "program": "dft", "as_run": ["Optical gap by G₀W₀ and the Bethe–Salpeter equation, in the DFT code, from r²SCAN's states on its structure from r²SCAN. Spin–orbit coupling, phonons and the ions' screening are left out."], "by_quantity": ["optical gap: G₀W₀ and the Bethe–Salpeter equation, for the lowest exciton, which may be dark or indirect"], "in_general": "The lowest singlet exciton's binding energy is taken off G₀W₀'s gap from r²SCAN, which copper can make 1 eV too low. Spin–orbit coupling, phonons and the ions' screening are left out. The result missed 45 measured optical gaps above 3 eV by 0.4 eV on average, against HSE06's 0.8. It was 0.3 eV too high in d⁰ and f⁰ oxides under 5 eV, probably partly because our basis is incomplete, and averaged 0.3 too low above 5 eV. The DFT code calculates the quasiparticle levels and solves the equation. Our own scripts extrapolate both in k-points and basis, subtract the binding from the gap, and use the Wannier–Mott formula for an exciton that is too wide.", "caveats": ["No parameter was fitted to measurement, but r²SCAN is G₀W₀'s usual start here because it came nearest to measured gaps in tests, which may have included this crystal."]}, "notes": ["Optical gap by G₀W₀ and the Bethe–Salpeter equation, in the DFT code, from r²SCAN's states on its structure from r²SCAN. Spin–orbit coupling, phonons and the ions' screening are left out."], "values": {"optical_gap_by_G₀W₀_and_the_Bethe–Salpeter_equation_in_eV": 3.94, "energy_of_the_lowest_direct_exciton_by_G₀W₀_and_the_Bethe–Salpeter_equation_in_eV": 4.0, "excess_of_the_least_direct_gap_over_the_band_gap_by_G₀W₀_before_the_exciton_in_eV": 0.05, "binding_energy_of_the_exciton_that_the_optical_gap_counts_in_eV": 1.81, "band_gap_by_G₀W₀_before_the_exciton_in_eV": 5.75, "is_found_to_have_a_dark_or_weak_lowest_exciton_with_no_bright_line_within_0.4_eV_(counted_as_no_if_its_brightness_isn't_calculated)": true}, "structure": {"cell": {"a": 6.818, "b": 9.605, "c": 10.587, "beta": 105.27}, "sites": [["Y", "4e", 0.2892, 0.0231, 0.7246], ["Mo", "4e", 0.1196, 0.0962, 0.1551], ["Mo", "4e", 0.4195, 0.7435, 0.9893], ["O", "2a", 0, 0, 0], ["O", "4e", 0.0523, 0.0292, 0.2914], ["O", "4e", 0.1108, 0.2227, 0.6461], ["O", "4e", 0.2557, 0.6352, 0.3843], ["O", "4e", 0.2814, 0.6529, 0.0821], ["O", "4e", 0.3767, 0.0567, 0.1812], ["O", "4e", 0.3802, 0.168, 0.9006], ["O", "4e", 0.4791, 0.1266, 0.6039]], "relaxed_in": "r²SCAN", "starting_structure": "a measured one from the Crystallography Open Database"}, "notes_on_the_results": {"notes": ["Band gap by G₀W₀: 5.75 eV, indirect, from the zone-boundary point k = (0.5, 0, 0) to Γ. The least direct gap is 5.81 eV, at the zone-boundary point k = (0.5, 0, 0). Other k-points, in another valley or along a flat band, lie so near an edge in energy that whether the gap is direct is too close to tell. Taken at face value, the valence band is 0.01 eV lower at the zone-boundary point k = (0.5, 0, −0.5) than at the zone-boundary point k = (0.5, 0, 0). Here k is in the reciprocal axes of the conventional cell.", "On r²SCAN's bands, all moved by one shift, the equation binds the lowest singlet exciton by 1.85 eV below the least direct gap, with an electronic permittivity of 3.19 in the random-phase approximation, after numerical corrections to the 1.55 and 1.57 eV that meshes of 8 and 24 k-points give. On G₀W₀'s own levels, by a run on a coarse mesh, that becomes 1.81 eV.", "The lowest singlet is weak, with an oscillator strength of about 0.015 per nm³, under the 0.1 that counts as bright. It sets the optical gap all the same, since it can still absorb a little, by itself or with a phonon. Where the first bright line lies isn't settled.", "Optical gap: 3.94 eV, with a numerical error of about 0.16 eV. The binding energy is taken off the band gap, which lies a little under the least direct one."], "on_the_method": {"uncertainty_of_the_calculation": {"optical gap": "0.16 eV"}}}, "run_times": {"this_calculation": ["G₀W₀@r²SCAN quasiparticle energies with their ground state, 2 runs (42 atoms): 61 s (2 k-points, 1,802 bands, 105 eV screening cutoff) and 67 s (4 k-points, 1,687 bands, 100 eV screening cutoff) on 16 vCPUs (AMD EPYC).", "G₀W₀@r²SCAN quasiparticle energies with their ground state, 3 runs (42 atoms): from 2.8 min (2 k-points, 3,387 bands, 165 eV screening cutoff) to 12 min (2 k-points, 6,536 bands, 260 eV screening cutoff) on 60 vCPUs (Intel Xeon), summing to 18 min.", "G₀W₀@r²SCAN quasiparticle energies with their ground state (42 atoms, 2 k-points, 1,687 bands, 100 eV screening cutoff): 5.1 min on 4 vCPUs (Intel Xeon).", "r²SCAN single point with band energies, 4 runs (42 atoms): from 13 s (20 k-points, bands at 5 k-points) to 49 s (60 k-points, bands at 11 k-points) on 16 vCPUs, summing to 1.9 min.", "r²SCAN DFPT permittivity and Born charges with their ground state (42 atoms, 24 k-points): 9.9 min on 16 vCPUs (Intel Xeon).", "BSE@r²SCAN singlet and triplet excitons with their ground state and RPA screening, 3 runs (42 atoms, 66 valence and 10 conduction bands, 537 empty bands in the screening, 50 eV screening cutoff): from 2.0 min (8 k-points) to 11 min (24 k-points) on 16 vCPUs, summing to 15 min.", "BSE@r²SCAN singlet and triplet excitons with their ground state and RPA screening (42 atoms, 8 k-points, 90 valence and 39 conduction bands, 1,753 empty bands in the screening, 110 eV screening cutoff): 12 min on 32 vCPUs (AMD EPYC).", "BSE@G₀W₀@r²SCAN singlet exciton with its quasiparticle energies and ground state (42 atoms, 8 k-points, 66 valence and 10 conduction bands, 1,519 empty bands in the screening, 100 eV screening cutoff): 38 min on 16 vCPUs (AMD EPYC).", "Together these used 42 vCPU-hours."]}}